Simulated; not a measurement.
{"formula": "Sr2MnPd4As3", "space_group": "P-4m2", "property": "relaxed structure and formation energy", "method": {"name": "r²SCAN", "program": "our DFT code", "known_error": "On magnetic metals in our tests, it missed measured formation enthalpies by 0.08 eV per atom and volumes by 2% on average. Its competing phases and elements may have used any of our builds. Put on one zero, their energies agreed within 0.13 meV per atom in nine of ten, but about one magnetic run in fifty ended in another state."}, "notes": ["A learned potential took the relaxation's first steps, and DFT finished it. No distortion of lower symmetry was looked for, except any that an order of spins or orbitals brings, so the crystal may be unstable against one.", "The hull is built from a list of measured and predicted phases of these elements, in the same method. Most of those were relaxed by a learned potential and then loosely by DFT, which in a few left the potential's cell as it was.", "In our tests the cohesive energies of 22 transition metals missed by 0.4 eV per atom on average, and a compound carries its elements' errors in proportion.", "The states at the Fermi level are averaged over about 0.1 eV.", "A label such as Pd1 counts that element's sites, in the structure's order.", "Our list of phases has no other structure of this formula, so none was compared.", "r²SCAN can give a metal moments that are too large, or that the real one lacks, and can choose the wrong order."], "structure": {"cell": {"a": 4.354, "c": 10.467}, "sites": [["Sr", "2g", 0, 0.5, 0.2577], ["Mn", "1a", 0, 0, 0], ["Pd", "1c", 0.5, 0.5, 0.5], ["Pd", "1d", 0, 0, 0.5], ["Pd", "2g", 0, 0.5, 0.8692], ["As", "1b", 0.5, 0.5, 0], ["As", "2g", 0, 0.5, 0.6303]], "relaxed_in": "r²SCAN", "before_relaxation": {"source": "a calculated one from the Alexandria database", "space_group": "P-4m2", "cell": {"a": 4.37, "c": 10.576}, "sites": [["Sr", "2g", 0, 0.5, 0.2561], ["Mn", "1a", 0, 0, 0], ["Pd", "1c", 0.5, 0.5, 0.5], ["Pd", "1d", 0, 0, 0.5], ["Pd", "2g", 0, 0.5, 0.8674], ["As", "1b", 0.5, 0.5, 0], ["As", "2g", 0, 0.5, 0.6306]]}}, "values": {"formation_energy_eV_per_atom": -0.786, "energy_above_hull_meV_per_atom": 84, "cohesive_energy_eV_per_atom": 3.97, "band_gap_eV": 0.0, "states_at_fermi_level_per_eV_per_atom": 0.46, "unenhanced_sommerfeld_coefficient_mJ_per_K2_per_mol_of_atoms": 1.09, "density_g_per_cm3": 7.37, "volume_Å3_per_atom": 19.84, "magnetic_order": "antiferromagnetic", "kind_of_order_is_decided_in_this_method": true, "net_moment_μB_per_formula_unit": 0.0, "dimensions_of_bonding": 3, "is_polar": false, "nearest_neighbours_Å": {"Pd–As": 2.5, "Mn–Pd": 2.57, "Sr–As": 3.29}, "neighbours": {"Sr": "6 As (4 at 3.29 and 2 at 3.47 Å), 8 Pd (4 at 3.34 and 4 at 3.35 Å) and 2 Mn at 3.47 Å [SrAs₆ trigonal prism; 1 more As at 3.90 Å]", "Mn": "4 Pd at 2.57 Å and 4 As at 3.08 Å", "Pd1 and Pd2": "4 As at 2.57 Å and 4 Pd at 3.08 Å [PdAs₄ tetrahedron, angles 106 to 116°]", "Pd3": "3 As (1 at 2.50 and 2 at 2.57 Å) and 2 Mn at 2.57 Å [PdAs₃, flat, with angles of 116 and 122°]", "As1": "4 Pd at 2.57 Å, 4 Mn at 3.08 Å and 4 Sr at 3.47 Å", "As2": "5 Pd (1 at 2.50 and 4 at 2.57 Å) and 4 Sr at 3.29 Å"}, "lowest_mixture_of_other_formulas": [{"formula": "Sr2Pd3As3", "space_group": "Immm", "share_of_atoms": 0.8, "formation_energy_eV_per_atom": -0.951, "structure_is_by_analogy": true}, {"formula": "MnPd", "space_group": "P4/mmm", "share_of_atoms": 0.2, "formation_energy_eV_per_atom": -0.544, "structure_is_from": "the Materials Project"}], "energy_above_that_mixture_meV_per_atom": 84}, "repeats": [{"of": "relaxation and ground state", "report": ["VASP relaxed Sr₂MnPd₄As₃ again in r²SCAN, from our DFT code's structure but with its own starting spins, with VASP's own PAW files and energies of the elements. Our DFT code's values are in brackets.", "It has space group P-4m2, with a = 4.357 Å (4.354 Å), c = 10.448 Å (10.467 Å), and no atom shifted by more than 0.006 Å within the cell.", "Formation energy: −0.792 eV per atom (−0.786).", "Volume: 19.84 Å³ per atom (19.84).", "Gap: 0.00 eV (0.00).", "Net moment: 0.00 μB per formula unit (0.00).", "Largest site moment: 4.14 μB (4.14).", "Magnetism: antiferromagnetic, with no net moment. Spins are opposed in all of the Mn–Mn pairs at 4.36 Å and in none at 6.16 Å. The spins form alternating (110) layers, 3.1 Å apart. The moments within atomic spheres, whose radii are about 0.4 of each atom's shortest bond and so grow with it, are Mn ±4.14 μB.", "This is the lowest state found from six collinear starts. On the structure relaxed from parallel spins, rougher runs with fewer k-points give the states these energies in meV per Mn, by the share of Mn–Mn pairs that are opposed: this order (all at 4.34 Å and none at 10.53 Å), −38; all at 4.34 Å and all at 10.53 Å, −34; half at 4.34 Å and all at 10.53 Å, −12.7; half at 4.34 Å and none at 10.53 Å, −5.9; parallel, 0. With each relaxed and with the full k-points, this state lies 50 meV per Mn below parallel spins. The list leaves out further states, from −3.8 up."], "run_times": {"this_calculation": ["The learned potential PET-OMat, finite-difference Hessian to precondition DFT's relaxation, 2 runs: 9 s (20 atoms) and 12 s (10 atoms) on 4 vCPUs (AMD EPYC)."]}}], "notes_on_the_results": {"notes": ["Through its 6 As, Sr shares faces with 2 Sr, edges with 2 Sr, 2 Mn and 9 Pd, and corners with 8 Sr (Sr–As–Sr 127 to 138°), 4 Mn and 10 Pd. Through its 4 As, Mn shares edges with 4 Sr, 4 Mn and 4 Pd, and corners with 8 Sr, 4 Mn (Mn–As–Mn 180°) and 8 Pd. Through their 4 As, Pd1 and Pd2 each share edges with 4 Sr and 4 Pd, and corners with 8 Sr and 8 Pd (Pd–As–Pd 116 to 122°). Through its 3 As, Pd3 shares edges with 5 Sr and 2 Mn, and corners with 2 Sr, 4 Mn and 10 Pd (Pd–As–Pd 106 to 122°).", "The formation energy is relative to fcc Sr (ferromagnetic in r²SCAN, unlike the real metal; the moments lower that metal by about 8 meV per Sr atom), antiferromagnetic δ-Mn (lower in r²SCAN than its usual form), fcc Pd (ferromagnetic in r²SCAN, unlike the real metal; the moments lower that metal by about 10 meV per Pd atom) and black As (not its usual form)."]}, "run_times": {"relaxation_and_ground_state": ["The learned potential PET-OMat, first guess at the structure, which DFT may not use (10 atoms): 11 s on 4 vCPUs (AMD EPYC).", "Our DFT code, r²SCAN single point, 3 runs (10 atoms, spin-polarised): from 37 s (64 k-points) to 90 s (432 k-points) on 4 vCPUs (Intel Xeon), summing to 2.9 min.", "Our DFT code, r²SCAN single point, 6 runs (20 atoms, spin-polarised): from 27 s (128 k-points, light settings) to 2.7 min (216 k-points) on 16 vCPUs (Intel Xeon), summing to 6.4 min.", "Our DFT code, r²SCAN relaxation, 3 runs (spin-polarised): from 35 s (10 atoms, 196 k-points, 5 steps) to 1.7 min (20 atoms, 216 k-points, 4 steps) on 16 vCPUs (Intel Xeon), summing to 3.2 min.", "Our DFT code, r²SCAN single point with band energies (20 atoms, 216 k-points, bands at 65 k-points, spin-polarised): 1.9 min on 16 vCPUs (Intel Xeon).", "Together these used 3.3 vCPU-hours."]}}